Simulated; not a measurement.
{"formula": "InSbS3", "space_group": "Pnma", "property": "point defect", "of": {"defect": "In on Sb's site"}, "method": {"name": "HSE06 supercell at one k-point, with the atoms relaxed from where r²SCAN+rVV10 left them after a search in PBEsol, and corrected for its size, with r²SCAN+rVV10's changes of energy in a larger supercell of 120 atoms", "program": "VASP 6.6.1, with our DFT code for the band gap and the permittivities, and pydefect 0.10.1 for the correction", "known_error": "This sort of defect wasn't checked systematically, but donors' levels deeper than 0.1 eV were 0.3 eV from measured ones on average, and anion vacancies' 0.5 eV; those tests had no larger supercell and no relaxation in the hybrid."}, "notes": ["Charges from +2 to −2 were calculated, in a supercell of 60 atoms whose images lie 10.1 Å apart. There, at one mean-value k-point, away from Γ, VASP relaxed 24 defect structures with PBEsol, and then, with r²SCAN+rVV10, the best at each charge that the defect held. A relaxation stops, often at its first step in the second functional, once it is predicted to gain under 4 meV more in the first or 8 meV in the second, and that gain is counted. One that runs out of steps may have up to 50 meV left. The size correction (after Kumagai and Oba) uses a static permittivity of 16 to 37 by axis.", "This In has no valence electron left to give once the defect's charge is 0, so at +2 the further holes are on the host's atoms, some of which may have formed a new bond. Only the nearest neighbours are listed, so longer bonds may be left out.", "The remaining notes are on the crystal's structure and ground state.", "The gap in r²SCAN+rVV10 is typically 20 to 30% too narrow, by our tests."], "caution": "Some of these results are doubtful; see the notes after them.", "values": {"host_band_gap_eV": 2.15, "stable_charges": [2, 0, -1, -2], "transition_levels": [{"charges": "+2/0", "above_valence_band_eV": 0.54, "below_conduction_band_eV": 1.61}, {"charges": "0/-1", "above_valence_band_eV": 1.83, "below_conduction_band_eV": 0.31}, {"charges": "-1/-2", "above_valence_band_eV": 1.85, "below_conduction_band_eV": 0.3}]}, "structure": {"cell": {"a": 9.325, "b": 3.824, "c": 13.277}, "sites": [["In", "4c", 0.1526, 0.25, 0.0438], ["Sb", "4c", 0.0268, 0.25, 0.6505], ["S", "4c", 0.001, 0.25, 0.8833], ["S", "4c", 0.1587, 0.25, 0.484], ["S", "4c", 0.3094, 0.25, 0.2082]], "relaxed_in": "r²SCAN+rVV10", "starting_structure": "a calculated one from the Materials Project"}, "ground_state": {"method": "r²SCAN+rVV10", "program": "our DFT code", "energy_above_hull_meV_per_atom": 0, "magnetic_order": "none"}, "notes_on_the_results": {"notes": ["VASP then relaxed the perfect cell and five of the defect's structures in HSE06, on the same lattice but without dispersion forces. The perfect cell's atoms moved by up to 0.05 Å, which gained 0.19 eV, and the defect's structures were given the same moves beforehand. The valence-band top is the perfect cell's highest level, moved by r²SCAN's step from its k-point to the true top. The gap of 2.15 eV is HSE06's by our DFT code on r²SCAN's structure, plus the 0.01 eV by which relaxing widened it at the cell's k-point. These values leave out spin–orbit coupling, which narrows the ground state's gap by 0.03 eV.", "With r²SCAN+rVV10, VASP also relaxed the states that are stable or nearly so in a larger supercell, of 120 atoms whose images lie 14.8 Å apart, and corrected them likewise. That changed their energies by −0.10 eV at +2, 0.00 eV at +1, +0.02 eV at 0, −0.05 eV at −1 and −0.16 eV at −2. HSE06 wasn't run in that cell, and its energies at those charges are given the same changes. A still larger cell might move a level by up to as much again, either way.", "As the Fermi level rises through the gap, the defect's charge goes from +2 to 0, then −1, then −2. (+2/0) lies 0.54 eV above the valence-band top and 1.61 eV below the conduction-band bottom. It takes more than one electron at once (negative U), and there the charge +1 lies 0.46 eV higher. (0/−1) lies 1.83 eV above the valence-band top and 0.31 eV below the conduction-band bottom. (−1/−2) lies 1.85 eV above the valence-band top and 0.30 eV below the conduction-band bottom.", "Counting from the valence-band top, the study from r²SCAN+rVV10's energies, in HSE06's gap of 2.14 eV on r²SCAN's structure, has (+2/0) at 0.48 eV; (0/−1) at 1.71 eV; (−1/−2) at 1.80 eV.", "At a charge of −2, it has 6 S at 2.96 to 3.12 Å, where Sb had 6 S at 2.48 to 3.15 Å, and lies 0.5 Å off the site. At a charge of −1, with one unpaired electron and 53% of the atoms' spin on one In, it has 6 S at 2.63 to 3.12 Å, where Sb had 6 S at 2.48 to 3.15 Å. At a charge of 0, it has 5 S at 2.48 to 2.70 Å, where Sb had 3 S at 2.48 to 2.54 Å, and lies 0.6 Å off the site. At a charge of +2, it has 5 S at 2.47 to 2.69 Å, where Sb had 3 S at 2.48 to 2.54 Å, and lies 0.6 Å off the site, and one S atom has moved 1.0 Å off its site.", "The defect's own relaxation in HSE06 gained 0.05 eV at +2, 0.04 eV at +1, 0.03 eV at 0, 0.01 eV at −1 and 0.02 eV at −2.", "The following capture's numbers are only for information, and aren't settled, since one of its two states isn't counted as stable. At a charge of +2 the defect can capture an electron from the conduction-band bottom, which frees 1.15 eV. The atoms then move, by 12.1 amu^½ Å in mass-weighted distance, and give 1.26 eV to phonons, which is more than that, so it gives off no light. Of that relaxation, 0.12 eV is the correction for the cell's size, mostly for the ions' polarisation beyond it. The motion and its forces are only those within the cell. By the forces that set off that motion, the phonons' mean energy is 15 meV, and so the Huang–Rhys factor is 82. The two states' parabolas cross 0.00 eV up, which is the classical barrier to capture without light. Any error in HSE06's gap passes into these energies. This capture is at the level (+2/+1), 1.00 eV above the valence-band top and 1.15 eV below the conduction-band bottom. That isn't among the levels above, since the state at a charge of +1 misses being stable by 0.46 eV where it comes nearest. In that state, with one unpaired electron and 43% of the atoms' spin on four S and one Sb, it has 5 S at 2.49 to 2.68 Å, where Sb had 3 S at 2.48 to 2.54 Å, and lies 0.6 Å off the site.", "That near the conduction-band bottom, and at so high a charge, (−1/−2) may not lie in the gap at all, given the error of the correction for the cell's size.", "The charge −1 is stable by only 0.01 eV, which is within this method's error, so it may not be stable at all.", "The remaining notes are on the crystal's structure and ground state.", "Learned potentials relaxed some other structures of this formula and put them higher, and DFT didn't calculate them, so one may still be lower."]}, "run_times": {"this_property": ["Our DFT code, r²SCAN single point, 2 runs (20 atoms): 11 s (20 k-points) and 27 s (84 k-points) on 4 vCPUs (AMD EPYC).", "Our DFT code, r²SCAN single point with band energies, 2 runs (20 atoms, 20 k-points): 8 s (bands at 24 k-points) and 14 s (bands at 67 k-points) on 16 vCPUs (AMD EPYC).", "Our DFT code, r²SCAN single point with band energies (20 atoms, 48 k-points, bands at 4 k-points): 20 s on 4 vCPUs (AMD EPYC).", "Our DFT code, HSE06 single point with band energies (20 atoms, 24 k-points, bands at 7 k-points): 4.7 min on 16 vCPUs (AMD EPYC).", "Our DFT code, r²SCAN DFPT Γ-point phonons, permittivity and Born charges with their ground state (20 atoms, 36 k-points, further k-points of its own for the field's response): 95 s on 16 vCPUs (AMD EPYC).", "pydefect, finite-size charge corrections, 30 runs: 2 to 3 s each on 4 vCPUs, summing to 78 s.", "Its runs, timed or not, include those on the perfect crystal, and the semilocal search for the defect's structures."]}}